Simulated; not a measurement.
{"stack_from_the_bottom_up": "Ru(0001) | Ta-terminated Ta2Si(110)", "subject": "The electrical resistance and the adhesion of a clean, sharp join of two conductors, as at the floor of a via in a chip's wiring.", "series": ["Sharp joins with Ru(0001) (what changes is the other conductor, and with it the match of the lattices)", "Sharp joins with Ta-terminated Ta2Si(110) (what changes is the other conductor, and with it the match of the lattices)"], "method": {"structure": "Plane-wave PAW r²SCAN in our DFT code, at 0 K, with a smooth cutoff centred on 450 eV and no spin–orbit coupling. The slab has 124 atoms and 85 Å², with vacuum beyond it and a dipole correction. Its crystals share one plane lattice, at which each bulk was relaxed along the normal. Each lead's outer planes keep that bulk's spacing, and the upper ones move as one block. The rest was relaxed with 12 k-points in the plane and 0.2 eV of Gaussian smearing, without spin.", "search": "The learned potentials PET-MAD-XS and PET-MAD proposed forms, in 990 relaxations and short anneals. Those varied each crystal's translation and twin, and the number of each lead's atoms at its face (by whole formula units), which come from or go to its bulk. The first, independent searches ended 0.00 and 0.36 J/m² over PET-MAD's lowest, and others went on from their forms, so a lower one may well exist. r²SCAN relaxed 3 forms, and the lowest that kept both leads' crystals whole is given. The faces, their terminations and orientation, and the repeat were chosen, and not searched. The interfaces were kept sharp, so mixing and reaction weren't tried.", "resistance": "Landauer transmission at zero bias between two semi-infinite perfect crystals, from plane-wave PAW DFT in our DFT code, in r²SCAN, PBEsol, LAK (the meta-GGA of Lebeda, Aschebrock and Kümmel) and PBEsol+SOC (with spin–orbit coupling), all on one structure. The junction's potential comes from a slab of 249 atoms, with about 15 Å or more of each crystal, k-points that span 38 Å or more, a Gaussian smearing of 0.1 eV and no search for lower electronic states. Each crystal's potential comes from a bulk run of its own. The plane waves fade out smoothly around 450 eV in r²SCAN, 360 eV in PBEsol, 570 eV in LAK and 360 eV in PBEsol+SOC. The conductance per area, G, is averaged over the electrons' energies at 300 K, with the atoms at rest, and is summed over 639 inequivalent k-points in r²SCAN, which the program refined. With G₁ and G₂ the perfect crystals' ballistic conductances, the specific resistance is 1/G − (1/G₁ + 1/G₂)/2, a formula that takes the arriving electrons' directions to be randomised. 1 fΩ m² is 10⁻¹⁵ Ω m².", "adhesion": "The work of adhesion parts two materials. A bare lead is left with a perfect, pure face, for which any atoms come from or go to its bulk. Each half keeps the stack's plane lattice, and was shaken and relaxed by r²SCAN, with no search for reconstructions. The energies are single points with 22 k-points and 0.15 eV of smearing, extrapolated to none, each with a search for lower electronic states, which tries other magnetic orders in r²SCAN only. PBEsol and RPBE use r²SCAN's structures, scaled evenly to their own mean volume of the two leads."}, "checks_and_errors": {"resistance": "This method missed its lab check. On sharp joins of 27 pairs of elemental metals, the main method differed from the resistances measured in cold, mostly sputtered multilayers by a factor of 1.8 on average, with 16 too high, and several off by over threefold. A magnet counted by a quarter of the sum of its two spins' resistances. Without the 4 pairs that mix most in those samples the mean factor was 1.6. Where two pairs' measurements differ by over 75%, it ordered them rightly 83% of the time. Through a layer of h-BN it was many orders of magnitude under the one measurement, whose transferred sheet may not have been in clean contact. We found no usable measurement for a conducting liner, a residue or a compound's join. As a second code, SIESTA with TBtrans repeated 88 of our smaller junctions in PBEsol, on the same structures and by the same formula. Of those, 53 had a liner or residue, and 81 were drawn at random. It gave no result on 2 more. It hadn't finished 2 more. Our DFT code's whole resistance differed from SIESTA's by a median 1.9%, and by at most 17%.", "adhesion": "Works of adhesion missed our lab check, on 12 similar pairs, nearly all with Cu. Clean cells at 0 K differed from the measurements, most of which were made hot, by 99% of their size on average (10 too high).", "our_tests_of_these_stacks": "In 12 stacks, longer leads with refined k-points moved the resistance by under 4%, but by 9% through graphene. In eight, denser k-points moved the work by under 1%. Relaxing 4 Å more of each lead moved the work by up to 3%, and the resistance by up to 4% in six joins and by 5, 9 and 21% through three crystalline films. In 12 joins drawn at random, a search of twice the effort from another seed found a form over 0.01 J/m² lower once, by 0.02 J/m². Another orientation can change both values far more. ", "limits": "A real join is often rough, mixed or contaminated. A small repeat has no widely spaced misfit dislocations, and fixes the crystals' orientation and strain."}, "layers_in_r²SCAN": {"lower Ru": {"crystal": "hcp", "surface_cells": 13, "principal_strains_in_the_plane_percent": [1.8, 1.6], "strain_along_the_normal_percent": -0.9}, "upper Ta2Si": {"crystal": "CuAl2 type", "surface_cells": 4, "principal_strains_in_the_plane_percent": [-1.6, -1.7], "strain_along_the_normal_percent": 1.2, "least_angle_between_its_closest_rows_and_those_of_the_crystal_below_deg": 15}, "atoms_added_to_the_lower_and_the_upper_lead's_perfect_face": [-5, 0]}, "resistance": {"by_method": {"r²SCAN": {"specific_resistance_fOhm_m2": 3.35, "conductance_per_fOhm_m2": 0.206, "perfect_crystal's_ballistic_conductance_per_fOhm_m2": {"lower Ru": 1.67, "upper Ta2Si": 0.414}, "percent_of_channels_reflected": {"lower Ru": 87.7, "upper Ta2Si": 50.3}, "percent_that_must_reflect_for_want_of_a_channel_at_the_same_wavevector_of_this_cell": {"lower Ru": 75.0, "upper Ta2Si": 0.0}, "program's_estimate_of_the_k_sum's_error_in_the_conductance_percent": 0.8}, "PBEsol": {"specific_resistance_fOhm_m2": 3.43, "conductance_per_fOhm_m2": 0.2003, "perfect_crystal's_ballistic_conductance_per_fOhm_m2": {"lower Ru": 1.66, "upper Ta2Si": 0.396}, "percent_of_channels_reflected": {"lower Ru": 87.9, "upper Ta2Si": 49.4}, "percent_that_must_reflect_for_want_of_a_channel_at_the_same_wavevector_of_this_cell": {"lower Ru": 76.0, "upper Ta2Si": 0.0}, "change_in_the_resistance_on_every_other_k_point_percent": 1.6}, "LAK": {"specific_resistance_fOhm_m2": 3.31, "conductance_per_fOhm_m2": 0.2089, "perfect_crystal's_ballistic_conductance_per_fOhm_m2": {"lower Ru": 1.67, "upper Ta2Si": 0.426}, "percent_of_channels_reflected": {"lower Ru": 87.5, "upper Ta2Si": 51.0}, "percent_that_must_reflect_for_want_of_a_channel_at_the_same_wavevector_of_this_cell": {"lower Ru": 75.0, "upper Ta2Si": 1.0}, "change_in_the_resistance_on_every_other_k_point_percent": 5.3}, "PBEsol+SOC": {"specific_resistance_fOhm_m2": 4.38, "conductance_per_fOhm_m2": 0.1567, "perfect_crystal's_ballistic_conductance_per_fOhm_m2": {"lower Ru": 1.63, "upper Ta2Si": 0.294}, "percent_of_channels_reflected": {"lower Ru": 90.4, "upper Ta2Si": 46.7}, "percent_that_must_reflect_for_want_of_a_channel_at_the_same_wavevector_of_this_cell": {"lower Ru": 82.0, "upper Ta2Si": 0.0}, "change_in_the_resistance_on_every_other_k_point_percent": 6.4}}, "range_across_methods_as_percent_of_their_mean": 29.3, "what_it_adds_to_a_via_of_10_by_10_nm_in_r²SCAN_ohm": 33.5, "specific_resistance_if_the_join_scattered_every_electron_at_random_from_r²SCAN's_leads_fOhm_m2": 1.51}, "adhesion": {"lower Ru | upper Ta2Si": {"work_of_adhesion_J_m2": {"r²SCAN": 4.43, "PBEsol": 4.61, "RPBE": 3.7}, "work_functions_of_the_parted_faces_in_r²SCAN_eV": {"lower half": 4.88, "upper half": 3.75}}}, "with_copper_for_comparison": {"Cu(111) | Ru(0001)": {"specific_resistance_fOhm_m2": {"r²SCAN": 1.05, "PBEsol": 1.06, "LAK": 1.04}, "work_of_adhesion_J_m2": {"r²SCAN": 3.33, "PBEsol": 3.56, "RPBE": 2.57}}, "Cu(111) | Ta-terminated Ta2Si(110)": {"specific_resistance_fOhm_m2": {"r²SCAN": 3.0, "PBEsol": 3.25, "LAK": 2.83, "PBEsol+SOC": 4.35}, "work_of_adhesion_J_m2": {"r²SCAN": 2.75, "PBEsol": 2.96, "RPBE": 2.06}}}, "bonds_and_charges_in_r²SCAN": {"lower Ru | upper Ta2Si": {"spacing_of_the_two_first_layers_A": 0.74, "their_ranges_of_heights_A": [0.07, 0.07], "pairs_of_the_two_materials": {"Ru-Si": {"shortest_A": 2.33, "within_3.07_A": {"per_nm2": 18.8, "mean_A": 2.39}}, "Ru-Ta": {"shortest_A": 2.76, "within_3.48_A": {"per_nm2": 48.1, "mean_A": 3.01}}}, "atoms_at_the_interface": {"lower Ru": {"Ru": {"atoms": 8, "mean_bader_charge_e": -0.62}}, "upper Ta2Si": {"Ta": {"atoms": 4, "mean_bader_charge_e": 1.3}}}}, "the leads' deeper relaxed planes": {"lower Ru": {"Ru": {"atoms": 26, "mean_bader_charge_e": -0.03}}, "upper Ta2Si": {"Ta": {"atoms": 16, "mean_bader_charge_e": 0.7}, "Si": {"atoms": 8, "mean_bader_charge_e": -1.33}}}, "net_bader_charge_e_per_nm2": {"lower Ru": -6.7, "upper Ta2Si": 6.7}}, "notes": ["In r²SCAN, PBEsol, LAK and PBEsol+SOC: a crystal's potential in the slab strays from its bulk's by over 0.15 eV somewhere, so the slab may be too short."], "structure": {"about": "The relaxed slab. Its first 26 atoms and its next 28 are perfect crystal, which the lower and the upper lead continue.", "cell_A": [[9.9138, 0.0, 0.0], [-4.9695, 8.5929, 0.0], [0.0, 0.0, 34.0]], "atoms_A": [["Ru", 0.0, 0.0, 8.611], ["Ru", -0.766, 2.644, 8.611], ["Ru", -1.533, 5.288, 8.611], ["Ru", -2.299, 7.932, 8.611], ["Ru", 1.904, 1.983, 8.611], ["Ru", 1.137, 4.627, 8.611], ["Ru", 0.371, 7.271, 8.611], ["Ru", 4.574, 1.322, 8.611], ["Ru", 3.807, 3.966, 8.611], ["Ru", 3.041, 6.61, 8.611], ["Ru", 7.244, 0.661, 8.611], ["Ru", 6.478, 3.305, 8.611], ["Ru", 5.711, 5.949, 8.611], ["Ru", -3.824, 7.491, 6.5], ["Ru", 0.379, 1.542, 6.5], ["Ru", -0.388, 4.186, 6.5], ["Ru", -1.154, 6.83, 6.5], ["Ru", 3.049, 0.881, 6.5], ["Ru", 2.282, 3.525, 6.5], ["Ru", 1.516, 6.169, 6.5], ["Ru", 5.719, 0.22, 6.5], ["Ru", 4.952, 2.864, 6.5], ["Ru", 4.186, 5.508, 6.5], ["Ru", 3.42, 8.152, 6.5], ["Ru", 7.623, 2.203, 6.5], ["Ru", 6.856, 4.847, 6.5], ["Ta", 3.159, 2.27, 21.943], ["Ta", 8.116, 2.27, 21.943], ["Ta", 5.631, 6.566, 21.943], ["Ta", 0.674, 6.566, 21.943], ["Ta", 5.623, 0.828, 23.373], ["Ta", 0.666, 0.828, 23.373], ["Ta", -1.819, 5.125, 23.373], ["Ta", 3.138, 5.125, 23.373], ["Ta", 5.651, 3.711, 23.373], ["Ta", 0.694, 3.711, 23.373], ["Ta", -1.79, 8.008, 23.373], ["Ta", 3.167, 8.008, 23.373], ["Ta", 8.116, 2.27, 24.802], ["Ta", 3.159, 2.27, 24.802], ["Ta", 0.674, 6.566, 24.802], ["Ta", 5.631, 6.566, 24.802], ["Si", 5.637, 2.27, 25.579], ["Si", 0.68, 2.27, 25.579], ["Si", -1.805, 6.566, 25.579], ["Si", 3.152, 6.566, 25.579], ["Si", 6.88, 0.122, 25.579], ["Si", 1.923, 0.122, 25.579], ["Si", -0.562, 4.418, 25.579], ["Si", 4.395, 4.418, 25.579], ["Ta", 4.401, 0.122, 26.356], ["Ta", 9.358, 0.122, 26.356], ["Ta", 6.873, 4.418, 26.356], ["Ta", 1.916, 4.418, 26.356], ["Ru", 4.902, 8.406, 12.797], ["Ru", -0.746, 2.64, 12.952], ["Ru", -1.413, 5.366, 12.715], ["Ru", -2.399, 7.86, 12.695], ["Ru", 1.963, 1.983, 12.933], ["Ru", 1.183, 4.723, 12.774], ["Ru", 0.348, 7.294, 12.912], ["Ru", 4.499, 1.425, 12.823], ["Ru", 3.746, 3.896, 12.791], ["Ru", 2.939, 6.646, 12.744], ["Ru", 7.339, 0.712, 12.816], ["Ru", 6.576, 3.257, 12.752], ["Ru", 5.699, 5.87, 13.007], ["Ru", -3.872, 7.443, 10.683], ["Ru", 0.38, 1.536, 10.739], ["Ru", -0.375, 4.163, 10.709], ["Ru", -1.135, 6.853, 10.679], ["Ru", 3.032, 0.898, 10.724], ["Ru", 2.266, 3.509, 10.709], ["Ru", 1.495, 6.215, 10.687], ["Ru", 5.719, 0.238, 10.726], ["Ru", 4.977, 2.859, 10.707], ["Ru", 4.195, 5.496, 10.727], ["Ru", 3.41, 8.158, 10.659], ["Ru", 7.668, 2.187, 10.697], ["Ru", 6.862, 4.857, 10.725], ["Ta", 5.604, 6.574, 15.694], ["Ta", 0.725, 6.556, 15.639], ["Ta", 3.136, 2.299, 15.635], ["Ta", 8.126, 2.221, 15.627], ["Si", 3.155, 6.574, 16.818], ["Si", -1.8, 6.55, 16.657], ["Si", 0.677, 2.271, 16.844], ["Si", 5.63, 2.246, 16.741], ["Si", 4.359, 4.431, 16.837], ["Si", -0.579, 4.414, 16.702], ["Si", 1.931, 0.131, 16.701], ["Si", 6.904, 0.102, 16.828], ["Ta", 1.896, 4.42, 17.569], ["Ta", 6.864, 4.411, 17.583], ["Ta", 9.376, 0.126, 17.586], ["Ta", 4.399, 0.108, 17.581], ["Ta", 4.374, 2.954, 18.961], ["Ta", -0.603, 2.997, 18.935], ["Ta", -3.053, 7.261, 18.878], ["Ta", 1.878, 7.256, 18.972], ["Ta", 4.426, 5.876, 18.972], ["Ta", -0.553, 5.869, 18.881], ["Ta", 1.959, 1.548, 18.937], ["Ta", 6.9, 1.576, 18.947], ["Ta", 6.863, 4.418, 20.381], ["Ta", 1.924, 4.421, 20.38], ["Ta", 4.409, 0.122, 20.381], ["Ta", 9.356, 0.12, 20.384], ["Si", 4.394, 4.416, 21.168], ["Si", -0.562, 4.426, 21.148], ["Si", 1.923, 0.114, 21.148], ["Si", 6.88, 0.124, 21.166], ["Si", 5.639, 2.269, 21.168], ["Si", 0.68, 2.271, 21.148], ["Si", -1.805, 6.566, 21.142], ["Si", 3.152, 6.567, 21.171], ["Ru", 0.82, 3.643, 14.939], ["Ru", 5.458, 3.735, 14.9], ["Ru", 3.262, 8.038, 14.912], ["Ru", -1.567, 8.154, 14.919], ["Ru", 0.537, 0.931, 14.901], ["Ru", -2.111, 4.886, 14.929], ["Ru", 5.749, 0.699, 14.869], ["Ru", 3.156, 5.204, 14.866]]}, "run_times": ["r²SCAN relaxation of a bulk crystal, in our DFT code (2 atoms): 7 s on 8 vCPUs (AMD EPYC).", "r²SCAN relaxation of a bulk crystal, in our DFT code (6 atoms): 17 s on 16 vCPUs (Intel Xeon).", "r²SCAN relaxation of the bulk crystals on their common plane lattice, in our DFT code (6 atoms): 56 s on 16 vCPUs (Intel Xeon).", "search for the stack's forms with the learned potentials PET-MAD-XS and PET-MAD, 4 runs (124 atoms): 819 to 1,636 s each on 16 vCPUs (AMD EPYC, Intel Xeon).", "r²SCAN relaxation of the stack, in our DFT code, 3 runs (123 to 124 atoms): 1,452 to 7,218 s each on 16 vCPUs (Intel Xeon).", "r²SCAN single point of a strained bulk crystal, in our DFT code (2 atoms): 41 s on 16 vCPUs (Intel Xeon).", "r²SCAN single point, in our DFT code (124 atoms): 90 s on one H100.", "r²SCAN relaxation of one of the parted halves, in our DFT code, 2 runs (64 to 65 atoms): 138 to 482 s each on 16 vCPUs (AMD EPYC, Intel Xeon).", "r²SCAN single point, in our DFT code, 2 runs (64 to 65 atoms): 2,266 to 2,817 s each on 16 vCPUs (Intel Xeon).", "PBEsol relaxation of a bulk crystal, in our DFT code (2 atoms): 10 s on 8 vCPUs (AMD EPYC).", "PBEsol relaxation of a bulk crystal, in our DFT code (6 atoms): 22 s on 16 vCPUs (Intel Xeon).", "PBEsol single point, in our DFT code, 2 runs (64 to 65 atoms): 486 to 506 s each on 16 vCPUs (AMD EPYC).", "RPBE relaxation of a bulk crystal, in our DFT code (2 atoms): 7 s on 8 vCPUs (AMD EPYC).", "RPBE relaxation of a bulk crystal, in our DFT code (6 atoms): 38 s on 16 vCPUs (Intel Xeon).", "RPBE single point, in our DFT code, 2 runs (64 to 65 atoms): 533 to 1,281 s each on 16 vCPUs (AMD EPYC, Intel Xeon Platinum 8259CL).", "PBEsol single point, in our DFT code (124 atoms): 43 s on one H100.", "RPBE single point, in our DFT code (124 atoms): 50 s on one H100.", "PBEsol single point of a strained bulk crystal, in our DFT code (2 atoms): 57 s on 16 vCPUs (Intel Xeon Platinum 8259CL).", "RPBE single point of a strained bulk crystal, in our DFT code (2 atoms): 31 s on 16 vCPUs (Intel Xeon).", "r²SCAN transmission in our DFT code, 2 runs (249 atoms): 194 to 809 s each on one H100.", "PBEsol transmission in our DFT code (249 atoms): 157 s on one H100.", "LAK transmission in our DFT code (249 atoms): 255 s on one H100.", "PBEsol+SOC transmission in our DFT code (249 atoms): 1,343 s on one H100.", "transmission in our DFT code, with no result as it passed its time limit: 7,204 s on one H100.", "PBEsol+SOC transmission in our DFT code, in which at least one calculation stopped for want of memory: 1,117 s on 32 vCPUs (Intel Xeon)."]}